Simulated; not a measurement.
{"formula": "LaW8O24", "space_group": "I4/mmm", "property": "band gap", "method": {"name": "HSE06, without phonons or spin–orbit coupling", "program": "dft", "known_error": "In our tests HSE06 left no gap in two magnets that are measured to have one of about 1 eV or more."}, "notes": ["The calculation keeps the crystal's symmetry, so it could miss a gap that needs orbitals or charges to order, or atoms to pair.", "The remaining notes are on the crystal's structure and ground state.", "r²SCAN+U can choose the wrong magnetic order, or give one to a crystal that really has none."], "caution": "The crystal's structure or ground state is in some doubt; see the notes after the results.", "structure": {"cell": {"a": 7.653, "c": 15.305}, "sites": [["La", "2a", 0, 0, 0], ["W", "16m", 0.2464, 0.2464, 0.3732], ["O", "8f", 0.25, 0.25, 0.25], ["O", "8h", 0.2433, 0.2433, 0], ["O", "16n", 0, 0.2445, 0.1225], ["O", "16n", 0, 0.2493, 0.375]], "relaxed_in": "r²SCAN+U (U = 3 eV on W)", "starting_structure": "a guess, made by putting other elements into another crystal's structure, and relaxing or resizing it with learned potentials"}, "values": {"band_gap_eV": 0.0}, "ground_state": {"method": "r²SCAN+U", "program": "dft", "energy_above_hull_meV_per_atom": 10, "band_gap_eV": 0.0, "band_gap_with_spin_orbit_eV": 0.0, "magnetic_order": "antiferromagnetic", "kind_of_order_is_decided_in_this_method": false}, "notes_on_the_results": {"notes": ["The remaining notes are on the crystal's structure and ground state.", "The crystal's relaxation began in space group I-4 with 33 atoms in the primitive cell, and ended within 0.03 Å of the higher symmetry of space group I4/mmm.", "The magnetic order is undecided, since the lowest states are too close to rank with confidence.", "The ground state's Fermi level lies about 0.8 eV above a gap of about 1.3 eV, with 6 electrons between them for every 66 atoms.", "The crystal comes out as a metal with its U, which suits insulators: a U favours moments, and an order of charges or orbitals that would open a gap can be missed."]}, "run_times": {"this_property": ["HSE06 single point with band energies (66 atoms, 8 k-points, bands at 3 k-points, spin-polarised): 3.1 min on 32 vCPUs (Intel Xeon).", "PBEsol+U single point (66 atoms, 4 k-points, spin-polarised): 33 s on 4 vCPUs (Intel Xeon).", "HSE06 single point (66 atoms, 8 k-points, spin-polarised): 2.1 min on 32 vCPUs (Intel Xeon).", "Together these used 2.9 vCPU-hours."]}}